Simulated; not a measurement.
{"formula": "YTi2Ga4", "space_group": "I4/mmm", "property": "Bader charges", "method": {"name": "r²SCAN, with Bader's analysis of the density", "program": "our DFT code", "known_error": "In our tests on over 100 crystals, our DFT code's and VASP's mean charges of an element differed by 0.01 e in the median, and by about 0.3 e at most, in perchlorates, where our DFT code's match a calculation with all the electrons."}, "notes": ["A Bader charge is not an oxidation state: in a salt it's usually smaller, and in an alloy it also counts how the atoms share the space.", "Our own script averages the atoms' charges, and gives any maximum of the density on a bond between two like atoms of a non-metal or metalloid to those atoms.", "Electrons between the atoms, as in an electride, count as an atom's unless the density has a maximum there.", "The remaining notes are on the crystal's structure and ground state.", "r²SCAN can give a metal moments that are too large, or that the real one lacks, and can choose the wrong order."], "structure": {"cell": {"a": 6.681, "c": 5.547}, "sites": [["Y", "2a", 0, 0, 0], ["Ti", "4d", 0, 0.5, 0.25], ["Ga", "8h", 0.3056, 0.3056, 0]], "relaxed_in": "r²SCAN", "starting_structure": "a measured one from the Crystallography Open Database"}, "values": {"mean_charges_e": {"Y": 1.58, "Ti": 1.03, "Ga": -0.91}, "mean_basin_volumes_Å3": {"Y": 15.8, "Ti": 12.5, "Ga": 20.8}}, "ground_state": {"method": "r²SCAN", "program": "our DFT code", "energy_above_hull_meV_per_atom": 24, "magnetic_order": "antiferromagnetic"}, "run_times": {"this_property": ["Our DFT code, r²SCAN single point with Bader charges (14 atoms, 360 k-points, spin-polarised): 24 s on 16 vCPUs (AMD EPYC)."]}}